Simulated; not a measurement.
{"formula": "PbSnTe2", "space_group": "R-3m", "property": "pair of antisites", "of": {"defect": "Pb and Sn on each other's sites", "charge": 0}, "method": {"name": "r²SCAN+rVV10 supercell, relaxed in a fixed cell", "program": "dft", "known_error": "It wasn't checked against measurement; in seven tests a larger cell changed it by up to 0.34 eV, and may change it by more where the two atoms aren't neighbours or leave their sites."}, "notes": ["Two nearby atoms of unlike elements, from among Pb, Sn and Te, were exchanged in a supercell of 64 atoms that repeats every 12.8 Å, and all atoms were relaxed in the fixed cell.", "Only the neutral defect was calculated, though in a crystal with a gap a charged one may cost less.", "The values leave out spin–orbit coupling.", "The remaining notes are on the crystal's structure and ground state.", "Without spin–orbit coupling, the gap in r²SCAN+rVV10 of a compound of Pb, Bi or Po can be far wider than the real one, as it is in PbTe and Bi₂Te₃.", "With spin–orbit coupling a gap in r²SCAN+rVV10 is usually too narrow, so it needn't be nearer the real one than the gap without."], "values": {"energy_to_exchange_two_nearby_atoms_eV": 0.01}, "structure": {"cell": {"a": 4.534, "c": 22.218}, "sites": [["Pb", "3a", 0, 0, 0], ["Sn", "3b", 0, 0, 0.5], ["Te", "6c", 0, 0, 0.2473]], "relaxed_in": "r²SCAN+rVV10", "starting_structure": "a calculated one from the Materials Project"}, "ground_state": {"method": "r²SCAN+rVV10", "program": "dft", "energy_above_hull_meV_per_atom": 5, "magnetic_order": "none"}, "notes_on_the_results": {"notes": ["The cheapest pair is Pb–Sn (4.53 Å), whose exchange takes 0.01 eV.", "The mean distance to the atoms that were nearest to each site goes from 3.24 to 3.20 Å with Sn on Pb's site (6 Te) and from 3.17 to 3.21 Å with Pb on Sn's site (6 Te).", "The crystal's gap in r²SCAN+rVV10 is 0.52 eV, and the swap leaves no level deep in it, and no free electrons or holes.", "A learned potential (PET-OMat) gave DFT its first guess, and found no other low minimum by pushing the atoms around this pair, leaving aside any in which it goes back. Further pairs were relaxed only with that potential, which puts Sn–Te (3.17 Å) and Pb–Te (3.24 Å) higher, though it can misrank them."]}, "run_times": {"this_property": ["The learned potential PET-OMat, relaxations of a supercell with an antisite pair (64 atoms, 3 defect positions): 22 s on 16 vCPUs (Intel Xeon).", "r²SCAN+rVV10 relaxation in a fixed cell, 2 runs (64 atoms, 4 k-points): 23 s (2 steps) and 25 s (3 steps) on 16 vCPUs (AMD EPYC).", "r²SCAN+rVV10 single point, 3 runs (64 atoms): from 49 s (4 k-points, spin-polarised) to 1.8 min (3×3×3 k-mesh) on 16 vCPUs (AMD EPYC), summing to 3.6 min.", "r²SCAN+rVV10 single point, 2 runs (4 atoms): 6 s (64 k-points) and 13 s (432 k-points) on 4 vCPUs (AMD EPYC).", "Together these used 77 vCPU-minutes.", "Its runs, timed or not, include those on the perfect crystal."]}}